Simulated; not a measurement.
{"material": "amorphous SiO₂/largely crystalline HfO₂ with an oxide layer of Pr", "family": "dipole layers between amorphous silica and largely crystalline hafnia", "design": {"dopant": "Pr", "codopant": null, "share": 50}, "added_cations_1e14_per_cm2": {"Pr": 7.26}, "method": "Learned potentials made this structure. NEP89 quenched the two films, and PET-MAD relaxed them, and then, with every mass set to 25 u, melted the middle of the stack at 5000 K, held it at 3200 K for 4.5 ps, cooled it to 1400 K in 9 ps and then to 100 K, and relaxed it. r²SCAN in our DFT code at 500 eV (PAW, Γ point, dipole correction) then relaxed it for up to 12 steps, towards 0.12 eV/Å. Atoms tagged 0 stayed where the potentials put them, and those tagged 2 moved as one body. The undoped stacks' and crystalline oxides' values were calculated beforehand in our DFT code, with the same PAW files. A threshold shift is the vacuum step of a blank, which is the same stack with a layer of HfO₂, less this stack's. The learned potential is poor for open 4f shells, so it melted La in place of Pr, and only the DFT relaxation tells the two apart. There Pr is trivalent, with its 4f electrons held in the core, so their levels are left out of the gap.", "check_against_measurements": "This method missed its check: for six elements, differences between mean shifts were 0.32 V off, where 0.25 was allowed and predicting no change gives 0.44. That supports a large change's direction, and not its size. The other quantities are unchecked. No measured shift was compared for Pr.", "limits": "There is no silicon channel, gate metal or fixed charge, and the layer was put at the interface by hand. The potentials have no explicit long-range electrostatics. PET-MAD's energies favour large dipoles more than r²SCAN's do, so it probably exaggerates differences between layers. The slab's free faces can set its gap. The melt's height is fixed by an assumed volume for each oxide, which the added thickness mostly repeats.", "note": "This is one small glass. Its step scatters from glass to glass by 0.6 to 1.2 V, depending on the layer, so only the mean of many is a prediction. A state's shares are as our DFT code divides it among the atoms, and another division would give other shares.", "caution": "Some of these results are doubtful; see the notes after them.", "zero_of_the_shifts": "The blank only adds HfO₂ to HfO₂, which should shift nothing, yet its vacuum step lies 0.26 ± 0.05 V from that of the stack with no layer, for an unknown cause. So the zero of these shifts is unsure by about that much, and those from the blank were mostly more negative than the measured ones.", "threshold_shift_of_all_cells_V": {"mean": -0.682, "standard_error": 0.071, "cells": 128, "mean_from_the_stack_with_no_layer": -0.417}, "r2SCAN": {"vacuum_step_hafnia_less_silica_eV": -0.945, "slab_gap_eV": 3.603, "highest_filled_state_shares": {"O": 0.94, "Si": 0.0, "Hf": 0.01, "Pr": 0.05}, "lowest_empty_state_shares": {"O": 0.55, "Si": 0.41, "Hf": 0.0, "Pr": 0.04}, "threshold_shift_V": 0.197, "largest_force_left_eV_per_angstrom": 1.176, "dopants": {"Pr": {"effective_coordination_number": 4.75, "oxygen_bond_angstrom": 2.359, "share_of_its_oxygens_on_Si": 0.52, "share_of_its_oxygens_on_Hf": 0.35}}, "Si_O_Si_bridges": 43, "oxygens_on_one_Si": 10, "O_O_bonds": 0}, "structure_from_the_learned_potentials": {"cell_angstrom": [10.5, 10.5, 29.0], "elements": "O Si Si O Si Si O O O O O O O O Si Si O Si O O Si O Si O O O O O O O O O Si Si Si Si O Si O O O O O O O O O Si Si Si O O Si O Si Si Si O O Si O Si O O O O O O O O Si O O O O Hf O Hf Hf O O Hf O O Hf O O O O O O O O O Hf O O O O Hf Hf O Hf Hf Hf O O Hf O Hf O O Hf Hf Hf O Hf O Hf Hf O Hf O O O O O O O O O O O O Hf O O Hf O O Hf Hf O O Pr O Pr O O Pr Pr Pr O O Pr O O Pr Pr O O O O O", "tags": "00111101010010011110101010000111100000111001111110000100010111100000100121211221211121122222111212121221122221222221121211111112212111122221121211111111111111111111", "positions_angstrom": [[3.792, 8.636, 7.465], [7.759, 6.128, 5.732], [9.352, 1.286, 9.29], [2.514, 4.055, 18.192], [0.12, 8.816, 8.809], [2.236, 9.829, 10.901], [2.529, 9.743, 5.536], [3.876, 5.19, 9.634], [0.84, 8.974, 7.34], [9.733, 7.411, 8.873], [9.82, 1.981, 7.868], [0.315, 0.647, 5.848], [1.306, 8.848, 9.95], [5.934, 2.507, 5.442], [5.158, 8.145, 8.207], [5.224, 9.304, 10.954], [9.512, 3.936, 11.852], [3.121, 1.442, 8.768], [5.542, 2.521, 13.147], [5.305, 6.587, 7.824], [1.739, 9.878, 13.831], [7.894, 6.068, 7.343], [5.471, 3.601, 11.966], [7.062, 10.428, 5.396], [7.757, 1.426, 9.768], [6.581, 5.103, 5.284], [7.075, 1.338, 7.594], [5.059, 8.904, 5.159], [7.426, 7.683, 5.323], [5.346, 8.181, 9.786], [3.663, 9.207, 11.392], [5.672, 0.148, 10.122], [8.271, 4.748, 11.134], [0.003, 4.905, 5.871], [1.467, 10.311, 6.621], [2.9, 5.617, 5.665], [6.392, 8.9, 7.464], [5.436, 4.038, 5.75], [4.224, 3.088, 11.018], [5.008, 5.054, 12.491], [10.336, 1.948, 10.429], [0.161, 3.307, 5.718], [8.515, 2.015, 5.545], [6.906, 3.839, 11.194], [1.37, 10.134, 12.217], [1.61, 4.051, 10.905], [2.747, 2.995, 8.889], [0.389, 3.088, 11.508], [6.232, 1.105, 8.946], [7.073, 1.446, 5.976], [10.377, 5.223, 7.47], [4.625, 1.343, 8.174], [3.629, 8.592, 5.83], [8.724, 4.964, 9.566], [6.535, 8.962, 5.825], [9.963, 1.967, 6.248], [4.356, 5.309, 8.089], [1.693, 8.293, 14.04], [9.2, 5.596, 5.15], [3.064, 3.883, 10.193], [2.724, 0.669, 10.134], [4.937, 5.447, 14.077], [9.659, 10.126, 9.186], [1.372, 5.433, 5.197], [4.016, 4.548, 5.078], [2.956, 5.472, 7.291], [5.168, 4.098, 7.365], [2.117, 0.875, 7.695], [0.946, 2.57, 12.923], [3.246, 7.139, 5.258], [9.157, 5.873, 8.323], [6.199, 9.058, 12.196], [4.272, 7.543, 23.922], [9.604, 1.418, 17.945], [0.774, 10.357, 23.877], [8.122, 2.888, 18.28], [4.225, 9.272, 20.242], [0.774, 3.737, 22.387], [4.274, 8.989, 22.4], [6.379, 5.119, 14.773], [6.026, 5.152, 21.905], [2.35, 5.256, 19.806], [7.853, 3.943, 20.162], [9.492, 9.139, 18.353], [4.273, 3.736, 22.389], [3.995, 8.197, 16.355], [2.759, 6.819, 18.593], [6.026, 10.402, 21.915], [0.773, 5.103, 23.862], [7.772, 10.356, 23.876], [7.776, 5.104, 23.862], [2.524, 5.151, 21.906], [4.478, 2.166, 16.469], [1.111, 2.651, 16.259], [2.48, 0.159, 19.805], [7.771, 2.299, 23.918], [7.558, 8.14, 16.533], [7.771, 7.544, 23.92], [0.693, 1.266, 19.925], [6.023, 6.399, 23.492], [7.612, 7.927, 18.542], [4.272, 2.297, 23.92], [0.774, 8.99, 22.402], [0.851, 2.629, 18.309], [4.145, 2.8, 18.316], [2.524, 2.622, 22.105], [9.524, 7.876, 22.11], [7.774, 8.99, 22.401], [9.522, 10.403, 21.92], [6.167, 5.168, 19.779], [6.023, 7.876, 22.109], [2.523, 10.403, 21.918], [9.523, 6.397, 23.492], [9.522, 1.155, 23.501], [2.523, 6.398, 23.492], [0.769, 9.292, 20.266], [9.436, 5.431, 19.776], [0.774, 2.299, 23.916], [9.493, 0.128, 19.719], [6.023, 1.151, 23.499], [2.417, 9.354, 18.29], [0.876, 8.034, 18.5], [5.695, 6.762, 18.63], [9.77, 3.987, 18.387], [0.856, 3.952, 20.262], [2.554, 1.499, 18.287], [7.709, 6.5, 20.178], [9.523, 2.624, 22.106], [4.278, 10.355, 23.874], [8.795, 8.186, 14.07], [4.275, 5.102, 23.862], [0.627, 6.518, 19.846], [5.961, 9.423, 18.246], [10.48, 5.123, 14.933], [4.227, 8.213, 18.256], [9.524, 5.151, 21.904], [6.022, 2.623, 22.106], [7.772, 3.738, 22.387], [2.524, 7.877, 22.11], [4.26, 4.329, 20.156], [6.023, 0.061, 19.863], [2.523, 1.154, 23.5], [0.5, 7.677, 16.618], [0.774, 7.543, 23.921], [9.897, 2.758, 14.799], [8.088, 1.049, 15.08], [6.375, 2.69, 15.25], [8.18, 3.573, 16.376], [6.106, 3.659, 18.289], [5.101, 8.988, 14.637], [9.302, 9.717, 15.829], [8.564, 6.13, 15.639], [0.663, 0.26, 14.676], [3.721, 4.566, 14.762], [2.812, 2.308, 14.699], [4.524, 1.394, 19.749], [4.472, 6.99, 14.078], [8.486, 8.336, 12.024], [1.976, 6.475, 15.271], [3.25, 10.486, 14.154], [7.636, 1.247, 19.502], [8.912, 6.42, 18.042], [7.748, 9.272, 20.262], [8.114, 6.186, 11.81]]}, "structure_after_r2SCAN": {"cell_angstrom": [10.5, 10.5, 29.0], "elements": "O Si Si O Si Si O O O O O O O O Si Si O Si O O Si O Si O O O O O O O O O Si Si Si Si O Si O O O O O O O O O Si Si Si O O Si O Si Si Si O O Si O Si O O O O O O O O Si O O O O Hf O Hf Hf O O Hf O O Hf O O O O O O O O O Hf O O O O Hf Hf O Hf Hf Hf O O Hf O Hf O O Hf Hf Hf O Hf O Hf Hf O Hf O O O O O O O O O O O O Hf O O Hf O O Hf Hf O O Pr O Pr O O Pr Pr Pr O O Pr O O Pr Pr O O O O O", "tags": "00111101010010011110101010000111100000111001111110000100010111100000100121211221211121122222111212121221122221222221121211111112212111122221121211111111111111111111", "positions_angstrom": [[3.792, 8.636, 7.465], [7.759, 6.128, 5.732], [9.347, 1.305, 9.297], [2.13, 4.63, 18.032], [0.114, 8.819, 8.804], [2.138, 9.885, 10.888], [2.529, 9.743, 5.536], [3.858, 5.187, 9.627], [0.84, 8.974, 7.34], [9.715, 7.429, 8.849], [9.82, 1.981, 7.868], [0.315, 0.647, 5.848], [1.328, 8.838, 9.912], [5.934, 2.507, 5.442], [5.158, 8.145, 8.207], [5.112, 9.35, 10.938], [9.462, 3.994, 11.856], [3.116, 1.463, 8.759], [5.894, 2.581, 12.958], [5.305, 6.587, 7.824], [1.388, 10.083, 13.704], [7.894, 6.068, 7.343], [5.495, 3.641, 11.846], [7.062, 10.428, 5.396], [7.748, 1.412, 9.77], [6.581, 5.103, 5.284], [7.075, 1.338, 7.594], [5.059, 8.904, 5.159], [7.426, 7.683, 5.323], [5.19, 8.21, 9.794], [3.565, 9.297, 11.519], [5.653, 0.153, 10.13], [8.263, 4.858, 11.11], [0.003, 4.905, 5.871], [1.467, 10.311, 6.621], [2.9, 5.617, 5.665], [6.392, 8.9, 7.464], [5.436, 4.038, 5.75], [4.31, 3.012, 10.878], [4.764, 4.993, 12.383], [10.304, 1.99, 10.443], [0.161, 3.307, 5.718], [8.515, 2.015, 5.545], [6.847, 4.066, 11.012], [1.082, 10.248, 12.068], [1.644, 3.996, 10.957], [2.715, 3.007, 8.871], [0.355, 3.115, 11.546], [6.22, 1.115, 8.946], [7.073, 1.446, 5.976], [10.377, 5.223, 7.47], [4.625, 1.343, 8.174], [3.629, 8.592, 5.83], [8.788, 4.986, 9.574], [6.535, 8.962, 5.825], [9.963, 1.967, 6.248], [4.356, 5.309, 8.089], [1.579, 8.509, 13.892], [9.2, 5.596, 5.15], [3.082, 3.858, 10.195], [2.708, 0.683, 10.122], [4.394, 5.346, 13.941], [9.669, 10.14, 9.203], [1.372, 5.433, 5.197], [4.016, 4.548, 5.078], [2.956, 5.472, 7.291], [5.168, 4.098, 7.365], [2.117, 0.875, 7.695], [0.78, 2.644, 13.013], [3.246, 7.139, 5.258], [9.157, 5.873, 8.323], [6.057, 9.0, 12.182], [3.873, 8.117, 23.8], [9.182, 1.922, 17.953], [0.376, 10.931, 23.755], [7.702, 3.426, 18.168], [3.832, 9.844, 20.13], [0.375, 4.311, 22.265], [3.876, 9.563, 22.278], [5.852, 5.435, 14.707], [5.627, 5.726, 21.783], [1.958, 5.792, 19.677], [7.445, 4.498, 20.064], [9.121, 9.59, 18.218], [3.874, 4.31, 22.267], [3.671, 8.42, 16.208], [2.446, 7.471, 18.698], [5.627, 10.976, 21.793], [0.374, 5.676, 23.74], [7.373, 10.93, 23.754], [7.377, 5.678, 23.74], [2.125, 5.725, 21.784], [4.253, 2.368, 16.619], [0.467, 3.087, 16.224], [2.122, 0.714, 19.67], [7.372, 2.873, 23.796], [7.159, 8.598, 16.394], [7.372, 8.117, 23.798], [0.316, 1.78, 19.846], [5.624, 6.973, 23.37], [7.171, 8.438, 18.416], [3.873, 2.871, 23.798], [0.375, 9.564, 22.28], [0.399, 3.155, 18.276], [3.787, 3.345, 18.286], [2.126, 3.196, 21.983], [9.125, 8.45, 21.988], [7.375, 9.564, 22.279], [9.124, 10.976, 21.798], [5.785, 5.751, 19.668], [5.624, 8.45, 21.987], [2.124, 10.977, 21.796], [9.124, 6.971, 23.37], [9.123, 1.729, 23.379], [2.124, 6.972, 23.37], [0.41, 9.824, 20.126], [8.989, 5.964, 19.654], [0.375, 2.873, 23.794], [9.093, 0.627, 19.588], [5.624, 1.725, 23.377], [2.101, 9.96, 18.08], [0.604, 8.585, 18.383], [5.296, 7.344, 18.56], [9.354, 4.507, 18.272], [0.462, 4.487, 20.148], [2.138, 2.081, 18.144], [7.332, 7.099, 20.142], [9.124, 3.198, 21.984], [3.879, 10.929, 23.752], [8.654, 8.457, 14.044], [3.876, 5.676, 23.74], [0.181, 7.022, 19.593], [5.594, 9.959, 18.127], [9.945, 5.553, 14.745], [3.881, 8.779, 18.055], [9.126, 5.725, 21.782], [5.623, 3.197, 21.984], [7.374, 4.312, 22.265], [2.125, 8.451, 21.988], [3.865, 4.874, 20.052], [5.618, 0.603, 19.75], [2.125, 1.727, 23.378], [0.206, 7.988, 16.58], [0.375, 8.117, 23.799], [9.447, 3.252, 14.556], [7.872, 1.523, 15.015], [5.971, 2.948, 15.197], [7.735, 4.006, 16.236], [5.695, 4.241, 18.204], [4.185, 8.842, 14.006], [8.868, 10.113, 15.739], [7.964, 6.492, 15.548], [0.368, 0.392, 14.634], [3.432, 4.208, 14.627], [2.299, 2.238, 15.185], [4.078, 1.941, 19.7], [3.473, 6.692, 13.918], [8.38, 8.459, 11.964], [1.427, 6.622, 15.181], [2.872, 10.756, 13.988], [7.184, 1.804, 19.393], [8.143, 6.69, 17.89], [7.351, 9.835, 20.136], [8.111, 6.284, 11.805]]}, "notes_on_the_results": {"known_limit": "Where our DFT code holds a lanthanide's 4f shell in the core, it uses pslibrary's PAW files with an added f projector. That projector was set by agreement with VASP, so a repeat in VASP isn't wholly independent. "}, "run_times": ["melt and quench of 2 cells with the learned potential PET-MAD, 64 runs (164 atoms): 1,977 to 4,476 s each on 4 vCPUs (AMD EPYC, Intel Xeon).", "r²SCAN relaxation in our DFT code, 128 runs (164 atoms): 141 to 1,120 s each on 16 vCPUs (AMD EPYC, Intel Xeon).", "HSE06 single point in our DFT code, 4 runs (164 atoms): 504 to 854 s each on 16 vCPUs (AMD EPYC, Intel Xeon)."]}